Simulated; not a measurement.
{"formula": "Sr2SiSe4", "space_group": "P2_1/m", "property": "large polarons", "method": {"name": "r²SCAN+rVV10, by Fröhlich's model and Feynman's solution of it, from the band masses, the Born charges and the vibrations at Γ, with the response to a field in r²SCAN", "program": "dft", "known_error": "In our tests on six simple semiconductors and halides, the electrons' coupling lay within 20% of the value that follows from measurements in five (listed by Devreese, arXiv:cond-mat/0004497) and was half of it in CuCl (whose measured phonon we took from memory), and holes, edges of d or f bands and compounds of Pb, Bi or Po weren't tested."}, "notes": ["The remaining notes are on the crystal's structure and ground state.", "The gap in r²SCAN+rVV10 is typically 20 to 30% too narrow, by our tests."], "caution": "Some of these results are doubtful; see the notes after them.", "structure": {"cell": {"a": 6.883, "b": 6.933, "c": 8.482, "beta": 108.1}, "sites": [["Sr", "2e", 0.2237, 0.25, 0.0531], ["Sr", "2e", 0.2669, 0.25, 0.5685], ["Si", "2e", 0.7793, 0.25, 0.2009], ["Se", "2e", 0.5873, 0.25, 0.3757], ["Se", "2e", 0.6071, 0.25, 0.9261], ["Se", "4f", 0.003, 0.0035, 0.7389]], "relaxed_in": "r²SCAN+rVV10", "starting_structure": "a calculated one from the Alexandria database"}, "values": {"electron_frohlich_coupling": null, "electron_polaron_binding_meV": null, "electron_polaron_mass_m_e": null, "hole_frohlich_coupling": null, "hole_polaron_binding_meV": null, "hole_polaron_mass_m_e": null, "mean_longitudinal_polar_phonon_meV": null}, "ground_state": {"method": "r²SCAN+rVV10", "program": "dft", "energy_above_hull_meV_per_atom": 0, "magnetic_order": "none"}, "notes_on_the_results": {"notes": ["A vibration at Γ is imaginary, at 33i cm⁻¹, so the crystal would distort. That vibration's kinetic energy is 67% Se and 32% Sr. The model can't be solved with that vibration. ε∞, which doesn't depend on the vibrations, is 5.13."]}, "run_times": {"this_property": ["r²SCAN+rVV10 finite-difference Γ-point phonons with their ground state (14 atoms, 40 k-points): 3.0 min on 16 vCPUs (Intel Xeon).", "r²SCAN DFPT permittivity and Born charges with their ground state (14 atoms, 40 k-points, further k-points of its own for the field's response): 62 s on 16 vCPUs (Intel Xeon).", "r²SCAN+rVV10 single point with band energies, 2 runs (14 atoms, 24 k-points): 14 s (bands at 197 k-points) and 17 s (bands at 105 k-points) on 16 vCPUs (Intel Xeon).", "r²SCAN+rVV10 single point with band energies, 3 runs (14 atoms, 24 k-points): from 12 s (bands at 1 k-point) to 13 s (bands at 6 k-points) on 4 vCPUs (Intel Xeon), summing to 37 s.", "Together these used 76 vCPU-minutes."]}}